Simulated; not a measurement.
{"formula": "Cs2Gd4Cu4S9", "space_group": "C2/m", "property": "Mössbauer parameters", "of": {"nucleus": "155Gd"}, "method": {"name": "r²SCAN", "program": "dft", "known_error": "In our tests its isomer shifts missed 17 measured ones by 0.02 mm/s on average, of a range of 0.7."}, "notes": ["The parameters are for atoms at rest. Velocities are for the γ ray of 86.5 keV. The coupling is eQVzz, for the ground level's tabulated quadrupole moment Q of +1270 mb (Stone, IAEA, INDC(NDS)-0833, 2021). A site's number counts its element's sites in the structure's order.", "The isomer shift is against a source in SmPd₃, from the density at the nucleus by a straight line that is fitted to the measured shifts of 17 sites. Thirteen of those sites are in closely related silicides, and none is in an oxide. In our tests on three metals, Vzz was 0.4 to 1.6 times the measured one.", "Spin–orbit coupling is left out, which can move the gradients at and beside Gd. In our tests it moved some heavy elements' by next to nothing, and Bi's in Bi₂Se₃ by over half.", "The gradients are those of the magnetic state, whose order, uneven filling of the orbitals or slight distortion can give a site a gradient or an asymmetry that the structure's symmetry forbids.", "Where the asymmetry is near 1, the signs and Vzz's axis say little.", "The remaining notes are on the crystal's structure and ground state.", "r²SCAN can choose the wrong magnetic order, or give one to a crystal that really has none."], "values": {"sites": {"Gd1": {"isomer_shift_mm_per_s": 0.54, "quadrupole_coupling_mm_per_s": -1.45, "Vzz_1e21_V_per_m2": -3.29, "asymmetry": 0.94, "Vzz_axis": "towards a neighbouring S"}, "Gd2": {"isomer_shift_mm_per_s": 0.55, "quadrupole_coupling_mm_per_s": 0.77, "Vzz_1e21_V_per_m2": 1.74, "asymmetry": 0.8, "Vzz_axis": "at 48° to its shortest bond (to S)"}}, "mean_isomer_shift_mm_per_s": 0.55}, "structure": {"cell": {"a": 14.094, "b": 3.998, "c": 16.351, "beta": 108.05}, "sites": [["Cs", "4i", 0.0286, 0, 0.7676], ["Gd", "4i", 0.2293, 0, 0.6016], ["Gd", "4i", 0.3467, 0, 0.9466], ["Cu", "4i", 0.2397, 0, 0.218], ["Cu", "4i", 0.4304, 0, 0.5378], ["S", "2a", 0, 0, 0], ["S", "4i", 0.1415, 0, 0.4276], ["S", "4i", 0.2925, 0, 0.0965], ["S", "4i", 0.3334, 0, 0.7751], ["S", "4i", 0.3966, 0, 0.3832]], "relaxed_in": "r²SCAN", "starting_structure": "a calculated one from the Open Quantum Materials Database"}, "ground_state": {"method": "r²SCAN", "program": "dft", "energy_above_hull_meV_per_atom": 6, "magnetic_order": "antiferromagnetic"}, "notes_on_the_results": {"notes": ["No hyperfine field is given, since in our tests at Eu and Gd its contact part was 3 to 8 times the whole measured field.", "The remaining notes are on the crystal's structure and ground state.", "At its size, the gap in r²SCAN is typically 20 to 40% too narrow, by our tests, and can be under half the real one."]}, "run_times": {"this_property": ["r²SCAN single point with electric field gradients (19 atoms, 120 k-points, spin-polarised): 3.0 min on 16 vCPUs (Intel Xeon)."]}}